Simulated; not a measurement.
{"formula": "Ti5GaAl2", "space_group": "I4/mmm", "property": "electric field gradients and quadrupole couplings", "method": {"name": "r²SCAN", "program": "dft", "known_error": "In our tests on 74 crystals, 83 quadrupole couplings of various elements lay typically 10% from the measured ones, and within 25% four times in five, though small ones can be far off."}, "notes": ["The gradients are for atoms at rest. Vzz is the tensor's principal value of largest size. A coupling is the size of eQVzz/h, for the isotope's tabulated quadrupole moment Q (Stone, IAEA, INDC(NDS)-0833, 2021). A site's number counts its element's sites in the structure's order."], "caution": "Some of these results are doubtful; see the notes after them.", "values": {"sites": {"Ti1": {"Vzz_1e21_V_per_m2": -5.15, "asymmetry": 0.0, "isotope": "49Ti", "quadrupole_coupling_size_MHz": 30.8, "highest_NQR_line_MHz": 6.6}, "Ti2": {"Vzz_1e21_V_per_m2": -2.48, "asymmetry": 0.27, "isotope": "49Ti", "quadrupole_coupling_size_MHz": 14.8, "highest_NQR_line_MHz": 3.15}, "Ga": {"Vzz_1e21_V_per_m2": -0.52, "asymmetry": 0.0, "isotope": "69Ga", "quadrupole_coupling_size_MHz": 2.17, "highest_NQR_line_MHz": 1.09}, "Al": {"Vzz_1e21_V_per_m2": -2.42, "asymmetry": 0.0, "Vzz_axis": "along c", "isotope": "27Al", "quadrupole_coupling_size_MHz": 8.58, "highest_NQR_line_MHz": 2.57}}}, "structure": {"cell": {"a": 3.953, "c": 16.496}, "sites": [["Ti", "2a", 0, 0, 0], ["Ti", "8g", 0, 0.5, 0.125], ["Ga", "2b", 0, 0, 0.5], ["Al", "4e", 0, 0, 0.2494]], "relaxed_in": "r²SCAN", "starting_structure": "a calculated one from the Alexandria database"}, "ground_state": {"method": "r²SCAN", "program": "dft", "energy_above_hull_meV_per_atom": 29, "magnetic_order": "none"}, "notes_on_the_results": {"notes": ["By Löwdin's projections, Al's p orbital along the axis of Vzz holds 1.02 electrons, and the two across it 0.77 each on average. These counts move charge from anions to cations, so they compare only between sites with like neighbours, and to about 0.03 electron. In our tests such counts followed large changes of a gradient, but not always those of about 10%.", "At Ti1, Ti2 and Ga, a coarser mesh of k-points may change the gradient by up to a quarter, or by 0.04 × 10²¹ V/m² where it is small."]}, "run_times": {"this_property": ["r²SCAN single point with electric field gradients (8 atoms, 3,087 k-points): 12 s on 16 vCPUs (AMD EPYC).", "r²SCAN single point with electric field gradients (8 atoms, 1,600 k-points): 21 s on 4 vCPUs (AMD EPYC).", "r²SCAN single point (8 atoms, 675 k-points): 16 s on 4 vCPUs (AMD EPYC).", "Together these used 5.7 vCPU-minutes."]}}